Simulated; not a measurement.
{"formula": "Lu5Re2O12", "space_group": "C2/m", "property": "altermagnetism and spin splitting", "method": {"name": "r²SCAN", "program": "dft", "known_error": "Its classing of a given order agreed with a second analysis for all 137 antiferromagnets in our tests, so it is as sure as the calculated order and structure."}, "notes": ["These values belong to the calculated collinear order, which may well not be the real one, and another order would have others.", "The values leave out spin–orbit coupling.", "The remaining notes are on the crystal's structure and ground state.", "The ground state's band edges weren't searched for again with spin–orbit coupling, so its gap with that may be too wide. The ground state's two gaps alone don't show whether spin–orbit coupling has inverted the bands.", "r²SCAN can choose the wrong magnetic order, or give one to a crystal that really has none."], "caution": "The crystal's structure or ground state is in some doubt; see the notes after the results.", "structure": {"cell": {"a": 12.159, "b": 5.562, "c": 7.366, "beta": 107.9}, "sites": [["Lu", "2a", 0, 0, 0], ["Lu", "4i", 0.3022, 0, 0.1402], ["Lu", "4i", 0.3143, 0, 0.6777], ["Re", "4h", 0, 0.2136, 0.5], ["O", "4i", 0.0028, 0, 0.2919], ["O", "4i", 0.4994, 0, 0.3193], ["O", "8j", 0.1531, 0.2524, 0.0719], ["O", "8j", 0.1669, 0.2543, 0.5873]], "relaxed_in": "r²SCAN", "starting_structure": "a calculated one from the Materials Project"}, "values": {"is_altermagnet": false, "largest_spin_moment_within_a_sphere_μB": 0.23}, "ground_state": {"method": "r²SCAN", "program": "dft", "energy_above_hull_meV_per_atom": 0, "magnetic_order": "antiferromagnetic"}, "notes_on_the_results": {"notes": ["In the calculated order, spins are parallel out to 5.56 Å, and opposed in all of the Re–Re pairs at 6.09 Å and in all at 6.69 Å. The real crystal's pattern can be another.", "It isn't an altermagnet, since a translation takes one spin's atoms to the other's, which makes the two spins' bands the same at every k-point. None of the orders that were searched is one.", "The remaining notes are on the crystal's structure and ground state.", "In r²SCAN, a gap as narrow as this crystal's is often half the real one, or less."]}}